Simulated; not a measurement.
{"formula": "LaNiIr", "space_group": "C2/m", "property": "orbital make-up of the electronic states", "method": {"name": "r²SCAN, with Löwdin's projections of the states", "program": "our DFT code", "known_error": "In our tests on 61 crystals, our DFT code and VASP agreed within 0.05 eV on a centre and 1 point on a share nine times in ten, but another choice of orbitals often changes a share by 10 to 60% of itself, and typically moves a centre by 0.1 eV, or by 0.3 for an early metal's d and 0.7 for a metal's p."}, "notes": ["Our DFT code projects the states on free atoms' orbitals, made orthogonal by Löwdin's method, and our own script averages over energy, so counts and shares are approximate.", "A shell's centre is the mean energy of the middle 80% of its filled states, over all its element's atoms, and its marks are the means around their 10% and 90% points. Its count includes its share of the bonds, so a formally empty shell has one too.", "Energies are from the Fermi level, and states are counted down to −12 eV, or −17 for La 5d. A shell may have gaps between its marks, so its centre is a mean and needn't be a level. Weight in a distant band can pull a mark far out, and the centre too.", "Densities of states are of both spins, and are converged to about 5%, except beside narrow peaks and in dips. Those at the Fermi level are averaged over about 0.1 eV, so beside a steep edge they take in its tail.", "The rest of the states lies in shells that aren't named, such as most elements' outer s, or in no orbital, as between the atoms. Most metals' empty p shells aren't projected on, so their neighbours' counts and shares take in part of that weight.", "The d shell of La is wide enough to take in part of the neighbours' states, so its weight in the filled states and at the Fermi level can be too high.", "The f shell of La is empty in the free atom, so its count is mixed in from other states, and its weight in the filled states and at the Fermi level depends much on the projection.", "These states are calculated without spin–orbit coupling, which would split Ir 5d."], "values": {"filled_shells": {"La 5d": {"electrons_per_atom": 2.3, "centre_eV": -2.73, "lower_mark_eV": -5.0, "upper_mark_eV": -0.7}, "La 4f": {"electrons_per_atom": 0.2, "centre_eV": -1.89, "lower_mark_eV": -3.8, "upper_mark_eV": -0.5}, "Ni 3d": {"electrons_per_atom": 8.8, "centre_eV": -1.85, "lower_mark_eV": -3.5, "upper_mark_eV": -0.8}, "Ir 5d": {"electrons_per_atom": 8.0, "centre_eV": -2.65, "lower_mark_eV": -4.5, "upper_mark_eV": -0.7}}, "states_at_the_fermi_level_per_eV_per_atom": 0.44, "mean_states_per_eV_per_atom_in_ranges_from_the_fermi_level": {"−1.5 to 0 eV": 1.39, "−0.3 to 0 eV": 0.45, "0 to 0.3 eV": 0.73, "0 to 1.5 eV": 0.69}, "shares_at_the_fermi_level_percent": {"Ir 5d": 32, "La 5d": 27, "Ni 3d": 23, "La 4f": 3, "the rest": 15}, "states_at_the_fermi_level_per_eV_per_atom_of_its_element": {"La 5d": 0.37, "La 4f": 0.041, "Ni 3d": 0.3, "Ir 5d": 0.42}}, "structure": {"cell": {"a": 9.761, "b": 4.251, "c": 5.496, "beta": 97.65}, "sites": [["La", "4i", 0.3002, 0, 0.2616], ["Ni", "4i", 0.4347, 0, 0.7759], ["Ir", "2a", 0, 0, 0], ["Ir", "2c", 0, 0, 0.5]], "relaxed_in": "r²SCAN", "starting_structure": "a calculated one from the Alexandria database"}, "ground_state": {"method": "r²SCAN", "program": "our DFT code", "energy_above_hull_meV_per_atom": 80, "magnetic_order": "none"}, "notes_on_the_results": {"notes": ["Within 1.5 eV of the Fermi level the density of states, per eV and atom and averaged over about 0.1 eV, is highest (2.07) at the lower end of that range. Within 1.5 eV of the Fermi level it is lowest (0.40) at −0.05 eV.", "The remaining notes are on the crystal's structure and ground state.", "Another structure of this formula, one from Alexandria in space group Imma, lies 74 meV per atom below the crystal."]}, "run_times": {"this_property": ["Our DFT code, r²SCAN single point with density of states (6 atoms, 567 k-points, 3,468-point k-mesh for the density of states): 25 s on 16 vCPUs (AMD EPYC)."]}}